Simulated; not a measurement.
{"formula": "Sr3Ga3Ge2SbO14", "space_group": "P321", "property": "electric field gradients and quadrupole couplings", "method": {"name": "r²SCAN", "program": "dft", "known_error": "In our tests on 74 crystals, 83 quadrupole couplings of various elements lay typically 10% from the measured ones, and within 25% four times in five, though small ones can be far off."}, "notes": ["The gradients are for atoms at rest. Vzz is the tensor's principal value of largest size. A coupling is the size of eQVzz/h, for the isotope's tabulated quadrupole moment Q (Stone, IAEA, INDC(NDS)-0833, 2021). A site's number counts its element's sites in the structure's order.", "Spin–orbit coupling is left out, which can move the gradients at and beside Sb. In our tests it moved some heavy elements' by next to nothing, and Bi's in Bi₂Se₃ by over half.", "The remaining notes are on the crystal's structure and ground state.", "The gap in r²SCAN is typically 20 to 30% too narrow, by our tests."], "values": {"sites": {"Sr": {"Vzz_1e21_V_per_m2": 4.11, "asymmetry": 0.45, "isotope": "87Sr", "quadrupole_coupling_size_MHz": 30.3, "highest_NQR_line_MHz": 4.96}, "Ga": {"Vzz_1e21_V_per_m2": -6.43, "asymmetry": 0.13, "isotope": "69Ga", "quadrupole_coupling_size_MHz": 26.6, "highest_NQR_line_MHz": 13.3}, "Ge": {"Vzz_1e21_V_per_m2": -6.53, "asymmetry": 0.0, "isotope": "73Ge", "quadrupole_coupling_size_MHz": 30.9, "highest_NQR_line_MHz": 5.16}, "Sb": {"Vzz_1e21_V_per_m2": -4.39, "asymmetry": 0.0, "Vzz_axis": "along c", "isotope": "121Sb", "quadrupole_coupling_size_MHz": 57.6, "highest_NQR_line_MHz": 17.3}, "O1": {"Vzz_1e21_V_per_m2": 9.43, "asymmetry": 0.0, "isotope": "17O", "quadrupole_coupling_size_MHz": 5.84, "highest_NQR_line_MHz": 1.75}, "O2": {"Vzz_1e21_V_per_m2": 8.56, "asymmetry": 0.73, "isotope": "17O", "quadrupole_coupling_size_MHz": 5.3, "highest_NQR_line_MHz": 1.47}, "O3": {"Vzz_1e21_V_per_m2": 8.38, "asymmetry": 0.5, "isotope": "17O", "quadrupole_coupling_size_MHz": 5.19, "highest_NQR_line_MHz": 1.49}}}, "structure": {"cell": {"a": 8.38, "c": 5.13}, "sites": [["Sr", "3e", 0.4284, 0, 0], ["Ga", "3f", 0.7548, 0, 0.5], ["Ge", "2d", "1/3", "2/3", 0.4715], ["Sb", "1a", 0, 0, 0], ["O", "2d", "1/3", "2/3", 0.8059], ["O", "6g", 0.0897, 0.2187, 0.769], ["O", "6g", 0.16, 0.6974, 0.3239]], "relaxed_in": "r²SCAN", "starting_structure": "a calculated one from the Materials Cloud three-dimensional crystals database, as copied in the data set Massive Atomic Diversity"}, "ground_state": {"method": "r²SCAN", "program": "dft", "energy_above_hull_meV_per_atom": 0, "magnetic_order": "none"}, "notes_on_the_results": {"notes": ["By Löwdin's projections, Sb's p orbital along the axis of Vzz holds 0.59 electrons, and the two across it 0.57 each on average. These counts move charge from anions to cations, so they compare only between sites with like neighbours, and to about 0.03 electron. In our tests an imbalance of under 0.2 electron followed the gradient poorly."]}, "run_times": {"this_property": ["r²SCAN single point with electric field gradients (23 atoms, 180 k-points): 34 s on 4 vCPUs (AMD EPYC).", "r²SCAN single point (23 atoms, 180 k-points): 49 s on 4 vCPUs (AMD EPYC).", "Together these used 5.5 vCPU-minutes."]}}